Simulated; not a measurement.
{"property": "capture of carriers at a defect's level", "host": "monoclinic HfO₂", "formula": "HfO2", "space_group": "P2_1/c", "defect": "N on a site of O next to Y on a site of Hf", "symbol": "N_O–Y_Hf", "level": "(-1/-2)", "lies_on": "site 1 of O's 2 kinds (4 Hf at a mean 2.20 Å in the crystal)", "series": ["Capture at the levels of N_O–Y_Hf in monoclinic HfO₂", "Capture at the (-1/-2) level of N_O in monoclinic HfO₂, alone and with a neighbouring defect", "Capture at the (-1/-2) level of Y_Hf in monoclinic HfO₂, alone and with a neighbouring defect"], "method": "Every value is calculated by DFT, and not measured, in our plane-wave PAW DFT code. Each is under its method's name: the screened hybrid HSE06; DD-r²SCAN, which is r²SCAN with a share of 1/ε∞ = 0.22 of unscreened exact exchange; the middle-range hybrid HISS; or plain r²SCAN, whose gap is too narrow. The cell has 144 sites, on r²SCAN's lattice, with one mean-value k-point and smooth cutoffs centred on 510 eV (HSE06 and HISS) and 540 eV (DD-r²SCAN and r²SCAN). Each charge's start came from a search of many sites, shapes and spins in r²SCAN and HSE06, on an earlier build. HSE06 relaxed those starts. To find two states that a downhill path joins, one charge's structure is then given the other charge and relaxed. Each method relaxed both states at those spins, and followed each along the line through the minima, with closed shells kept unpolarised. Lower electronic states were searched for at both minima's structures, and not at the other points. The points take a looser SCF tolerance than the default, which moved a test's energy by under 0.2 meV. Where the carrier leaves its orbital on the defect, the difference of the two curves is extended as a straight line. Levels have Kumagai and Oba's correction (Phys. Rev. B 89, 195205), and count from that method's own band edges. The ions beyond the cell are added, as a second vibration that a point charge displaces, to the relaxation energies, Huang–Rhys factors, light, barriers and cross-sections. Cross-sections follow Alkauskas, Yan and Van de Walle (Phys. Rev. B 90, 075202), on each method's anharmonic curves. All take HSE06's electron–phonon coupling with the bands within 26 meV of the edge, uncorrected for the cell's charge, and a point charge's Sommerfeld factor at HSE06's harmonic mean mass. That analysis is by our own code. There is no spin–orbit coupling, dispersion term, vibrational entropy or narrowing of the gap by vibrations.", "lab_check": {"result": "This kind missed most of the marks that were set before it was compared with measurements. Only its levels passed. The figures are HSE06's, mostly for Si, Ge and GaN, and no gate oxide or silicon nitride was checked.", "levels": "Passed in HSE06 and DD-r²SCAN, and missed in the other two. 55 of 57 were found, and missed by 0.13 eV on average (10% of the gap), and by up to 0.67. DD-r²SCAN's missed by 0.13, HISS's by 0.18 and r²SCAN's by 0.28. Differences within a host missed by 0.14 eV, which is 90% of their mean size, though those over 0.2 eV had the right sign in 93% of pairs. The only three in oxides (Ga₂O₃ and ZnO) were all about 0.4 eV too shallow (34 to 71% of their depth). HSE06's gaps of GaN and AlN are 8% too narrow, and the other hybrids' 5 to 16% too wide. Oxides' gaps may be further off.", "relaxation_energies": "Missed. 20 were too large by 0.17 eV on average (53% of the measured mean), as an offset and not a factor, and the other hybrids' were larger still. In GaN about 0.07 eV of that comes from how the measured ones are defined. Changes within a host were good to 28%, and those over 0.1 eV had the right sign in 96% of pairs. Ten phonon energies were 37% too low, largely as they leave out the ions beyond the cell.", "light": "Missed. All 16 energies were too low, by 0.45 eV on average (17%; DD-r²SCAN's missed by 12% and HISS's by 11%) and by up to 1.3 in ZnO, though changes over 0.2 eV within a host all had the right sign. Ten widths in GaN were within 11% on average, but their order was unreliable.", "cross_sections": "Missed badly. 30 of 44 got a value. The 16 that release under three times their relaxation energy were off by a median factor of 10, and by up to 10⁵. The other 14 were off by a median factor of about 6,000, and by up to 10¹⁰ or more, nearly all too low, as were all 7 at attractive centres.", "barriers": "Missed. The cross-sections' own had a value for only 11, which missed by 0.02 eV on average, or as much as their size. Of the 16 classical barriers on the curves, 8 were under 0.1 eV, and the rest were 0.12 to 2.3 eV. So a high barrier or a small cross-section here doesn't show that the real capture is slow."}, "known_error": "A random sample, of 69 levels of 25 defects, was repeated in HSE06 in a cell about twice as large, at one k-point. In gaps over 2 eV the levels moved by 0.3% of the gap on average, the relaxation energies by 1.5% of their mean and the barriers by 5% of theirs. In narrower gaps those were 1.3%, 7% and 27%, the last mostly in a few cases. Cross-sections typically moved under twofold, but at worst by over 10⁵ (in Ge). By the later, fuller set of those repeats, about one in nine distances between the minima, and one in seven Huang–Rhys factors, moved by 10% or more. Searching 26 crossings in all coordinates changed their barriers by about 20% of their mean, and lowered 5 by over 0.1 eV. In a small cell, VASP's HSE06 repeated 172 sums of the two relaxation energies to 0.3% of their mean in the wider gaps, and to 0.5% in the narrower. In one more it ended in another electronic state, and was 55% higher. A barrier that rests on an extended curve is rough. Searching 61 defects again, with three times the random moves, found a lower state at 7 of their 183 stable charges (4%).", "definitions": "Q is the mass-weighted distance along the straight line from the higher charge's minimum (x = 0) to the lower's (x = 1). A charge's relaxation energy is its energy at the other's structure above its own minimum. Its phonon energy is from the cell's curvature along Q about that minimum, and its Huang–Rhys factor counts the phonons in its relaxation. A barrier on the curves is the least classical energy at which the two states meet, with the carrier at its band's edge. Tunnelling or a crossing off the line can make a real activation energy far lower, and a repulsive centre's field adds to it. Marcus's is (released − λ)²/4λ, for the mean relaxation energy λ, where the two are within twofold. A capture is inverted if it releases more than the final charge's relaxation energy. Light's energies are vertical ones, between the level and that band's edge. They're given where they lie in the gap and both charges keep the carrier on the defect, and don't show that it glows. A width is at half height, for a Gaussian. It takes one vibration along the line for all those in the cell, and so is narrower than they would give wherever soft and stiff ones both take part. A cross-section is for direct capture by many phonons alone, into one final structure, and is the coefficient over √(3kT/m), with the density-of-states mass. It leaves out capture through excited or hydrogen-like states, other vibrations, Auger capture and light, so a real one can be far larger. The carrier is taken to be in its band, though many oxides trap holes by themselves. A host's atom between the sites, with an empty site beside it, has sometimes just swung aside by about 1 Å, with its bonds whole. A small v is a vacancy.", "notes_with_values_in_HSE06_unless_they_name_another_method": ["In this host HSE06 traps a hole with no defect, about 0.11 eV from its band's edge. So a defect binds one only by as much as its level is deeper than that.", "Some of these results are doubtful; see the notes after them."], "band_gap_eV": {"HSE06": 5.72, "DD-r²SCAN": 6.58, "HISS": 6.58, "r²SCAN": 4.59}, "level_above_valence_band_eV": {"HSE06": 2.06, "DD-r²SCAN": 2.61, "HISS": 2.75, "r²SCAN": 1.36}, "distance_between_the_minima_u½Å": {"HSE06": 2.84, "DD-r²SCAN": 2.9, "HISS": 2.94, "r²SCAN": 2.71}, "longest_move_of_an_atom_Å": {"HSE06": 0.12, "DD-r²SCAN": 0.12, "HISS": 0.12, "r²SCAN": 0.11}, "part_of_each_relaxation_energy_from_ions_beyond_the_cell_eV": 0.28, "states": [{"charge": -1, "net_spin_μB": 1, "structure_in_HSE06": "One N lies on a 4-fold site of O, with 3 Hf at 2.15 to 2.22 Å, 1 Y at 2.45 Å and 4 O at 2.60 to 2.73 Å. One Y lies on a 7-fold site of Hf, with 6 O at 2.14 to 2.32 Å and 1 N at 2.45 Å. Those two atoms are 2.45 Å apart.", "relaxation_energy_eV": {"HSE06": 1.09, "DD-r²SCAN": 1.15, "HISS": 1.21, "r²SCAN": 0.95}, "phonon_energy_meV": {"HSE06": 29, "DD-r²SCAN": 29, "HISS": 30, "r²SCAN": 28}, "Huang_Rhys_factor": {"HSE06": 31.0, "DD-r²SCAN": 33.0, "HISS": 35.0, "r²SCAN": 27.0}}, {"charge": -2, "net_spin_μB": 0, "structure_in_HSE06": "One N lies on a 4-fold site of O, with 3 Hf at 2.07 to 2.11 Å, 1 Y at 2.31 Å and 2 O at 2.66 to 2.67 Å. One Y lies on a 7-fold site of Hf, with 6 O at 2.17 to 2.34 Å and 1 N at 2.31 Å. Those two atoms are 2.31 Å apart.", "relaxation_energy_eV": {"HSE06": 1.13, "DD-r²SCAN": 1.17, "HISS": 1.22, "r²SCAN": 1.04}, "phonon_energy_meV": {"HSE06": 30, "DD-r²SCAN": 31, "HISS": 31, "r²SCAN": 30}, "Huang_Rhys_factor": {"HSE06": 31.0, "DD-r²SCAN": 33.0, "HISS": 34.0, "r²SCAN": 29.0}}], "electron_capture": {"reaction": "N_O–Y_Hf(-1) + e⁻ → N_O–Y_Hf(-2)", "centre": "repulsive", "energy_released_eV": {"HSE06": 3.66, "DD-r²SCAN": 3.97, "HISS": 3.83, "r²SCAN": 3.22}, "Marcus's_barrier_eV": {"HSE06": 1.46, "DD-r²SCAN": 1.7, "HISS": 1.41, "r²SCAN": 1.24}, "emitted_light_eV": {"HSE06": 2.52, "DD-r²SCAN": 2.8, "HISS": 2.61, "r²SCAN": 2.18}, "its_width_at_0_K_eV": {"HSE06": 0.52, "DD-r²SCAN": 0.52, "HISS": 0.53, "r²SCAN": 0.5}, "absorbed_light_that_frees_the_carrier_eV": {"HSE06": 4.74, "DD-r²SCAN": 5.12, "HISS": 5.04, "r²SCAN": 4.18}, "doubts_on_the_cross_section": "In HSE06 the capture releases over three times its relaxation energy, where one vibration gives far too little, and other routes usually take over.", "direct_multiphonon_cross_section_at_300_K_cm²": {"HSE06": "under 1e-24", "DD-r²SCAN": "under 1e-24", "HISS": "under 1e-24", "r²SCAN": "under 1e-24"}, "in_HSE06": {"coupling_eV_per_u½Å": 0.014, "coupling_taken_at": "N_O–Y_Hf(-2)", "Sommerfeld_factor_at_300_K": 0.009}}, "hole_capture": {"reaction": "N_O–Y_Hf(-2) + h⁺ → N_O–Y_Hf(-1)", "centre": "attractive", "energy_released_eV": {"HSE06": 2.06, "DD-r²SCAN": 2.61, "HISS": 2.75, "r²SCAN": 1.36}, "barrier_rests_on_an_extended_curve_in": "HSE06, DD-r²SCAN and r²SCAN", "barrier_on_the_curves_eV": {"r²SCAN": 0.05}, "Marcus's_barrier_eV": {"HSE06": 0.21, "DD-r²SCAN": 0.45, "HISS": 0.48, "r²SCAN": 0.03}, "emitted_light_eV": {"HSE06": 0.98, "DD-r²SCAN": 1.46, "HISS": 1.54, "r²SCAN": 0.41}, "its_width_at_0_K_eV": {"HSE06": 0.5, "DD-r²SCAN": 0.52, "HISS": 0.53}, "absorbed_light_that_frees_the_carrier_eV": {"HSE06": 3.2, "DD-r²SCAN": 3.78, "HISS": 3.97, "r²SCAN": 2.4}, "doubts_on_the_cross_section": "With the coupling at N_O–Y_Hf(-2) instead, HSE06 gives 2.7e-18 cm². An attractive centre often captures much faster through its hydrogen-like states.", "direct_multiphonon_cross_section_at_300_K_cm²": {"HSE06": 5.1e-17, "DD-r²SCAN": 1.3e-19, "HISS": 9.2e-20, "r²SCAN": 5.7e-15}, "its_range_among_the_hybrids_in_decades": 2.7, "in_HSE06": {"coupling_eV_per_u½Å": 0.0046, "coupling_taken_at": "N_O–Y_Hf(-1)", "Sommerfeld_factor_at_300_K": 30.0, "coefficient_at_300_K_cm³_per_s": 3.4e-10, "cross_section_cm²": {"150 K": 2.9e-17, "450 K": 1.1e-16}, "its_activation_energy_near_300_K_eV": 0.04}}, "agreement_between_methods": {"the_level_lies": {"in the gap's lower half": "HSE06, DD-r²SCAN, HISS and r²SCAN"}, "the_lower_barrier_on_the_curves_is": {"the hole's": "HSE06, DD-r²SCAN, HISS and r²SCAN"}, "the_electron's_capture_is": {"inverted": "HSE06, DD-r²SCAN, HISS and r²SCAN"}, "the_hole's_capture_is": {"inverted": "HSE06, DD-r²SCAN, HISS and r²SCAN"}, "range_of_λ_among_the_hybrids_as_percent_of_its_mean": 9}, "atoms_in_HSE06": {"orbital_that_takes_the_carrier": "By Löwdin's projections at x = 0.5 and one k-point, which can make like atoms differ, it has 63% on N1 (mostly p) and 6% on Y1 (mostly d), and 1% on the half of the atoms that is furthest from the defect.", "bonds_and_near_distances_that_change_most_Å_from_-1_to_-2": ["N1–Y1 2.445 → 2.314", "Hf3–N1 2.215 → 2.113", "Hf2–N1 2.196 → 2.096", "Hf3–O10 2.061 → 2.142", "Hf1–N1 2.153 → 2.074", "Hf1–O9 2.126 → 2.200"], "columns": "atom | place at x = 0, in Å from the defect's middle | move to x = 1, in Å | moments at x = 0 and 1, in μB | Bader charges likewise", "nearest_atoms": ["N1 | 0.63 -0.58 0.87 | -0.06 0.02 -0.05 | 0.70 0.00 | -1.34 -1.80", "Y1 | -0.63 0.58 -0.87 | 0.04 -0.03 0.03 | 0.06 0.00 | 2.25 2.22", "O1 | -2.45 1.66 -1.20 | 0.00 0.00 0.01 | 0.01 0.00 | -1.37 -1.37", "Hf1 | 1.19 1.02 2.20 | -0.03 -0.10 -0.06 | 0.02 0.00 | 2.72 2.70", "O2 | -1.80 -1.07 -0.11 | -0.07 0.02 -0.01 | 0.02 0.00 | -1.36 -1.36", "Hf2 | -1.07 -1.64 1.76 | 0.06 0.04 -0.04 | 0.02 0.00 | 2.73 2.70", "Hf3 | 1.60 -2.06 -0.46 | -0.04 0.08 0.07 | 0.02 0.00 | 2.74 2.72", "O3 | 0.10 2.08 0.62 | -0.01 0.05 -0.02 | 0.02 0.00 | -1.41 -1.41", "O4 | -1.40 -0.14 -2.86 | 0.00 -0.01 0.00 | 0.00 0.00 | -1.37 -1.37", "O5 | 1.02 -0.63 -1.91 | 0.02 0.00 -0.05 | 0.02 0.00 | -1.41 -1.42", "O6 | 0.55 2.16 -2.10 | 0.01 0.00 -0.01 | 0.00 0.00 | -1.41 -1.41", "O7 | 0.08 -0.59 3.41 | -0.01 0.01 0.03 | 0.03 0.00 | -1.40 -1.41", "O8 | 0.04 -3.23 0.55 | -0.01 -0.01 0.01 | 0.00 0.00 | -1.41 -1.41", "O9 | 1.92 1.63 4.10 | 0.00 -0.02 -0.01 | 0.00 0.00 | -1.36 -1.37"]}, "curves_in_HSE06": {"columns": "x | Q in u½Å | the cell's energy in eV above its own minimum, of N_O–Y_Hf(-1) | of N_O–Y_Hf(-2). Brackets mark a point that the curve leaves out, as one charge's electrons are changing their state there or before it, and a dash one that wasn't obtained.", "points": ["-1.82 | -5.18 | 2.597 | 6.215", "-1.33 | -3.79 | 1.397 | 4.341", "-0.87 | -2.47 | 0.598 | 2.846", "-0.42 | -1.19 | 0.139 | 1.672", "0.00 | 0.00 | 0.000 | 0.849", "0.25 | 0.71 | 0.050 | 0.483", "0.50 | 1.42 | 0.201 | 0.217", "0.75 | 2.13 | 0.452 | 0.055", "1.00 | 2.84 | 0.802 | 0.000", "1.40 | 3.98 | 1.555 | 0.146", "1.81 | 5.14 | (2.314) | 0.608", "2.22 | 6.30 | – | 1.409", "2.64 | 7.50 | – | 2.611"]}, "host_crystal": {"primitive_cell_Å": ["5.1136 0.0000 -0.0068", "0.0000 5.1816 0.0000", "-0.8647 0.0000 5.2237"], "supercell_matrix": [[-1, 2, -1], [1, 2, 1], [2, -1, -1]], "nearest_image_Å": 12.4, "means_over_directions_in_r²SCAN": {"optical_permittivity": 4.55, "static_permittivity": 17.6, "mean_longitudinal_optical_phonon_meV": 83}, "masses_of_one_band_and_valley_in_HSE06": {"electron": {"density_of_states": 1.6, "harmonic_mean": 1.3}, "hole": {"density_of_states": 3.1, "harmonic_mean": 2.7}}}, "notes_on_the_results": {"notes_with_values_in_HSE06_unless_they_name_another_method": ["N_O–Y_Hf(-1) is never the lowest charge (a negative U), by at least 0.04 eV: +1 and -2 are equal at 2.06 eV from the valence band's edge, though their lowest states and its own aren't all on one kind of site.", "This N_O–Y_Hf(-2) lies 0.05 eV above the lowest that was found at that charge. The level between the two charges' lowest states is at 2.02 eV from the valence band's edge.", "In the search for starts this pair at -2 lay above its separated parts at every Fermi level, so there it isn't bound, and would last only while they can't move."]}, "run_times": ["HSE06 relaxation and search for lower electronic states in our DFT code, 3 runs (144 atoms): 31 to 40 s each on one H100.", "HSE06 in our DFT code: both charges' relaxations, the points of both curves, and the searches for lower electronic states (144 atoms): 282 s on one H100.", "HSE06 relaxation of the perfect supercell, and band edges in the primitive cell, in our DFT code (144 atoms): 19 s on one H200.", "HSE06 electron–phonon couplings with the band edges in our DFT code (144 atoms): 175 s on one H100.", "DD-r²SCAN in our DFT code: both charges' relaxations, the points of both curves, and the searches for lower electronic states (144 atoms): 311 s on one H100.", "DD-r²SCAN relaxation of the perfect supercell, and band edges in the primitive cell, in our DFT code (144 atoms): 17 s on one H200.", "HISS in our DFT code: both charges' relaxations, the points of both curves, and the searches for lower electronic states (144 atoms): 326 s on one H100.", "HISS relaxation of the perfect supercell, and band edges in the primitive cell, in our DFT code (144 atoms): 49 s on one H200.", "r²SCAN in our DFT code: both charges' relaxations, the points of both curves, and the searches for lower electronic states (144 atoms): 1,200 s on 32 vCPUs (AMD EPYC 9755).", "r²SCAN relaxation of the perfect supercell, and band edges in the primitive cell, in our DFT code (144 atoms): 20 s on 32 vCPUs (AMD EPYC)."]}